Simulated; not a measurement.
{"material": "amorphous Ti₀.₈Y₀.₂O₁.₉ on monolayer MoS₂", "family": "amorphous insulators on monolayer channels", "design": {"channel": "MoS2", "host": "Ti", "guest": "Y", "share": 0.2, "nitrogen": 0}, "what": "one periodic stack of amorphous Ti₀.₈Y₀.₂O₁.₉ and monolayer MoS₂, with two interfaces", "formula": "Mo12Ti32Y8H8O80S24", "method": "A stack is periodic, with one perfect trigonal prismatic sheet of 12 formula units between the two faces of a film of the insulator. The film was melted and quenched alone by the learned potential PET-MAD, with every mass set to 25 u, and four hydrogens on each face, which extra anions balance (two H₂O in an oxide). Restraints kept it within 21 Å, the anions apart, and each hydrogen on an anion near its face. That potential, with D3's dispersion, laid the sheet on the film and set the stack's height. Then r²SCAN+rVV10 relaxed its atoms for up to about eight steps at Γ, and r²SCAN at one other k-point lined up the sheet and the film's middle by the potentials at their atoms. The insulator's edges are medians over 6 cells of the glass alone, which PET-MAD quenched and r²SCAN relaxed. They are from PBE0 with 1/ε∞ of exact exchange, in one snapshot of PET-MAD's zero-point and 300 K vibrations. The sheet is cut from the 2H crystal, as r²SCAN+rVV10 relaxes that. Its edges are the free sheet's in HSE06, each moved as spin–orbit coupling moves r²SCAN's. The code is our DFT code, but for the crystal, the spin–orbit shifts and the glass's ε∞, which are VASP's.", "check_against_measurements": {"summary": "This method failed its check, against 20 barriers for holes by photoemission on MoS₂ and WS₂ of one or more layers. A change of insulator was 1.31 eV off (root mean square), where 0.5 was allowed and predicting no change gives 1.28. The values were 1.0 eV off, and the worst, one each of TiO₂ and ZnO, 2.5 eV. Three changes of channel on silica were 0.95 eV off, against 0.57. Six conduction edges by internal photoemission were from 0.4 eV too low to 1.4 eV too high. These figures are from before hydrogen was tethered to the anions in the melt. The channel's gap, which the barrier for electrons subtracts, is unchecked, as are the density, the permittivity and the bonds.", "properties": {}}, "caveats": ["The barriers rest on the dipoles of the film's faces, which the potential and the assumed amount of hydrogen set, and the standard errors leave that out. The potential feels no long-range field, and nothing keeps a film unpolarised. So a stack's barriers are for the film's middle, between faces whose own can differ by 2 eV. An insulator that is grown on a sheet may meet it quite differently, and its screening of the sheet's gap isn't included.", "A stack has a gap if r²SCAN gives it over 0.3 eV at its one k-point. The others are averaged in, and the mean is unsound if they are the majority.", "By our own rule, a cell is partly crystallised if its cations' strongest Bragg peak is over half a perfect crystal's. Glassy ones have 0.15 to 0.4 of it, and some lie between.", "The hybrid's gaps of these glasses can miss those of real films by about 2 eV either way. Silica's is 9.9 eV against a measured 8.9 (Afanas'ev and Stesmans, 2000).", "The quick quench leaves defects in some films, such as molecules of water, or silicon with under four anions."], "against_photoemission": "This very pair wasn't compared. In the check's TiO₂ on monolayer MoS₂, the barrier for holes is within 0.1 eV of one group's measured value. In the check's TiO₂ on multilayer MoS₂, the barrier for holes is 2.49 eV above one group's measured value. Those two groups' measurements conflict by about 2.5 eV, once the calculated change with thickness is allowed for. This design may miss by another amount.", "this_stack": {"electron_barrier_ev": 1.327, "hole_barrier_ev": 1.507, "r2scan_gap_at_one_k_point_ev": 2.094}, "mean_of_all_stacks": {"electron_barrier_ev": 1.047, "hole_barrier_ev": 1.788, "percent_with_a_gap": 100.0}, "partly_crystallised": false, "strongest_bragg_peak_of_the_cations": 0.207, "closest_pair_across_without_hydrogen": {"atoms": "S–Ti", "angstrom": 2.98}, "hydrogens_on_no_anion": 0, "oxygens_with_two_or_more_hydrogens": 2, "quench_ps": 14.1, "structure_from_learned_potential": {"lattice_angstrom": [[11.0, 0.0, 0.0], [-5.5, 9.526, 0.0], [0.0, 0.0, 24.783]], "sites_fractional": [["Mo", 0.1551, 0.6716, 0.0538], ["S", 0.8208, 0.3359, 0.9927], ["S", 0.8202, 0.3373, 0.1168], ["Mo", 0.3207, 0.0042, 0.0524], ["S", 0.9888, 0.6724, 0.9916], ["S", 0.9883, 0.6717, 0.1167], ["Mo", 0.1548, 0.1706, 0.0534], ["S", 0.8225, 0.8392, 0.9923], ["S", 0.8211, 0.8376, 0.1171], ["Mo", 0.3207, 0.5038, 0.0541], ["S", 0.9867, 0.171, 0.9917], ["S", 0.9889, 0.1712, 0.1169], ["Mo", 0.4864, 0.8376, 0.0543], ["S", 0.1545, 0.5038, 0.9916], ["S", 0.1554, 0.5055, 0.1169], ["Mo", 0.4873, 0.3362, 0.0528], ["S", 0.1527, 0.0036, 0.9904], ["S", 0.1558, 0.0051, 0.1161], ["Mo", 0.6547, 0.6715, 0.054], ["S", 0.3206, 0.3378, 0.9906], ["S", 0.3218, 0.337, 0.1161], ["Mo", 0.8204, 0.0043, 0.0545], ["S", 0.4868, 0.6709, 0.9922], ["S", 0.4874, 0.6708, 0.1169], ["Mo", 0.6524, 0.1696, 0.0542], ["S", 0.3211, 0.8368, 0.9904], ["S", 0.3204, 0.84, 0.1158], ["Mo", 0.822, 0.5046, 0.054], ["S", 0.4886, 0.1707, 0.9901], ["S", 0.4854, 0.1695, 0.1155], ["Mo", 0.9886, 0.8384, 0.0543], ["S", 0.6566, 0.5059, 0.9908], ["S", 0.6535, 0.5034, 0.116], ["Mo", 0.9885, 0.3378, 0.0545], ["S", 0.6531, 0.0034, 0.992], ["S", 0.6531, 0.0043, 0.1173], ["Y", 0.2154, 0.1838, 0.5627], ["O", 0.6966, 0.3667, 0.5706], ["O", 0.1523, 0.6249, 0.6885], ["O", 0.5682, 0.0775, 0.5274], ["O", 0.3241, 0.8571, 0.5551], ["O", 0.5483, 0.4166, 0.8525], ["O", 0.3505, 0.5193, 0.8658], ["Y", 0.4099, 0.2837, 0.3108], ["Ti", 0.136, 0.9444, 0.335], ["Ti", 0.644, 0.7001, 0.5369], ["O", 0.8979, 0.1692, 0.7888], ["O", 0.5701, 0.5034, 0.295], ["Ti", 0.3938, 0.0422, 0.5305], ["O", 0.6211, 0.006, 0.7436], ["O", 0.2117, 0.6107, 0.5813], ["O", 0.965, 0.5588, 0.3962], ["O", 0.4055, 0.4004, 0.5638], ["O", 0.2507, 0.5067, 0.4926], ["Y", 0.8402, 0.6473, 0.4482], ["Ti", 0.9527, 0.1776, 0.8593], ["O", 0.1783, 0.7946, 0.3234], ["O", 0.1175, 0.3421, 0.6963], ["Ti", 0.3145, 0.6591, 0.8365], ["O", 0.9435, 0.9579, 0.7447], ["Ti", 0.8797, 0.4404, 0.5762], ["Ti", 0.6201, 0.6419, 0.3412], ["O", 0.9206, 0.4881, 0.7733], ["O", 0.974, 0.0885, 0.5679], ["Ti", 0.8234, 0.7733, 0.7621], ["Ti", 0.9774, 0.5842, 0.7117], ["Ti", 0.2979, 0.7037, 0.5079], ["O", 0.9672, 0.3464, 0.8789], ["Y", 0.1371, 0.9782, 0.7039], ["O", 0.1548, 0.4925, 0.7953], ["O", 0.2754, 0.1895, 0.746], ["Ti", 0.5407, 0.2693, 0.4243], ["O", 0.4881, 0.6147, 0.3943], ["Ti", 0.3639, 0.9193, 0.2855], ["O", 0.8014, 0.0121, 0.8868], ["O", 0.8163, 0.6683, 0.819], ["O", 0.9706, 0.743, 0.724], ["O", 0.1638, 0.7057, 0.4709], ["O", 0.1436, 0.3422, 0.5763], ["O", 0.6196, 0.8035, 0.3238], ["O", 0.6945, 0.8953, 0.5235], ["O", 0.1785, 0.2251, 0.4779], ["Ti", 0.3086, 0.3159, 0.6946], ["Ti", 0.3221, 0.5154, 0.5858], ["Ti", 0.0168, 0.8196, 0.5672], ["Ti", 0.0792, 0.3429, 0.4985], ["O", 0.6322, 0.6045, 0.4817], ["O", 0.9661, 0.9921, 0.4399], ["O", 0.8533, 0.5285, 0.6543], ["O", 0.2936, 0.0429, 0.2862], ["O", 0.8696, 0.8073, 0.5201], ["O", 0.1608, 0.6603, 0.8645], ["Ti", 0.6411, 0.0087, 0.4761], ["O", 0.9126, 0.8291, 0.6253], ["O", 0.3318, 0.0956, 0.8397], ["O", 0.8402, 0.1335, 0.4797], ["Ti", 0.6174, 0.0996, 0.3428], ["O", 0.5488, 0.0612, 0.2718], ["O", 0.4766, 0.8086, 0.8643], ["Ti", 0.7882, 0.6589, 0.6506], ["Ti", 0.4815, 0.7803, 0.3902], ["Ti", 0.1415, 0.7004, 0.3939], ["O", 0.3118, 0.9521, 0.7448], ["O", 0.4107, 0.1693, 0.5809], ["O", 0.9877, 0.9377, 0.309], ["Ti", 0.884, 0.9974, 0.5087], ["Ti", 0.0057, 0.4982, 0.8392], ["Ti", 0.0032, 0.2315, 0.6386], ["O", 0.6589, 0.5888, 0.5964], ["O", 0.6542, 0.6934, 0.8931], ["O", 0.3503, 0.4478, 0.7531], ["O", 0.7003, 0.6753, 0.7084], ["O", 0.1183, 0.1939, 0.8621], ["Ti", 0.8011, 0.0303, 0.7433], ["O", 0.1076, 0.866, 0.41], ["O", 0.1546, 0.8583, 0.6288], ["O", 0.7114, 0.8489, 0.792], ["O", 0.9594, 0.6387, 0.5554], ["O", 0.8606, 0.0895, 0.6747], ["O", 0.7869, 0.7214, 0.3772], ["O", 0.466, 0.674, 0.5523], ["O", 0.6638, 0.9151, 0.4152], ["O", 0.8011, 0.1555, 0.3471], ["Ti", 0.2389, 0.518, 0.7275], ["O", 0.9443, 0.3959, 0.5122], ["O", 0.4163, 0.8531, 0.6598], ["O", 0.709, 0.408, 0.447], ["O", 0.3778, 0.1226, 0.4651], ["O", 0.2631, 0.37, 0.3204], ["O", 0.5368, 0.2805, 0.2336], ["Y", 0.839, 0.9625, 0.3609], ["Ti", 0.7039, 0.5587, 0.8724], ["O", 0.8454, 0.4991, 0.8846], ["O", 0.4497, 0.9172, 0.3534], ["Y", 0.3245, 0.3085, 0.825], ["O", 0.5756, 0.2444, 0.3497], ["O", 0.4482, 0.8286, 0.4639], ["Ti", 0.4339, 0.8943, 0.7315], ["O", 0.4479, 0.3528, 0.3995], ["O", 0.2128, 0.1197, 0.376], ["Ti", 0.2544, 0.7658, 0.6243], ["O", 0.1557, 0.9735, 0.5245], ["O", 0.4822, 0.3516, 0.6656], ["O", 0.0595, 0.3429, 0.4253], ["O", 0.276, 0.6467, 0.3849], ["O", 0.9204, 0.3333, 0.6214], ["O", 0.3471, 0.5228, 0.6565], ["O", 0.3674, 0.7151, 0.7633], ["O", 0.6251, 0.1355, 0.4252], ["Y", 0.8543, 0.3239, 0.4214], ["Ti", 0.1601, 0.0522, 0.4437], ["Y", 0.2864, 0.4221, 0.4083], ["O", 0.3262, 0.7908, 0.2326], ["Ti", 0.6591, 0.8457, 0.8629], ["O", 0.1706, 0.1646, 0.6506], ["Ti", 0.5362, 0.3689, 0.5968], ["H", 0.5588, 0.2048, 0.2406], ["H", 0.2684, 0.4413, 0.2965], ["H", 0.6219, 0.37, 0.2372], ["H", 0.2313, 0.7144, 0.2295], ["H", 0.3274, 0.0423, 0.8068], ["H", 0.4377, 0.5632, 0.8861], ["H", 0.8214, 0.4229, 0.9098], ["H", 0.2844, 0.0284, 0.868]]}, "structure_after_r2scan": {"lattice_angstrom": [[11.0, 0.0, 0.0], [-5.5, 9.526, 0.0], [0.0, 0.0, 24.783]], "sites_fractional": [["Mo", 0.1587, 0.6805, 0.0551], ["S", 0.8249, 0.3457, 0.9935], ["S", 0.8245, 0.3467, 0.1186], ["Mo", 0.3243, 0.0135, 0.0539], ["S", 0.9927, 0.6817, 0.9925], ["S", 0.9924, 0.6806, 0.1186], ["Mo", 0.1585, 0.1803, 0.0548], ["S", 0.8262, 0.8487, 0.9931], ["S", 0.8247, 0.8469, 0.1188], ["Mo", 0.325, 0.5134, 0.0554], ["S", 0.9908, 0.1803, 0.9925], ["S", 0.9928, 0.1805, 0.1184], ["Mo", 0.491, 0.8469, 0.0556], ["S", 0.1585, 0.5133, 0.9922], ["S", 0.1591, 0.5143, 0.1186], ["Mo", 0.4918, 0.3466, 0.0541], ["S", 0.1566, 0.0131, 0.9915], ["S", 0.1596, 0.0145, 0.118], ["Mo", 0.6587, 0.6811, 0.0552], ["S", 0.3247, 0.3472, 0.9916], ["S", 0.3261, 0.3463, 0.1178], ["Mo", 0.8247, 0.014, 0.0558], ["S", 0.4907, 0.6805, 0.9929], ["S", 0.4917, 0.6803, 0.1186], ["Mo", 0.6571, 0.1793, 0.0555], ["S", 0.3249, 0.8459, 0.9915], ["S", 0.3246, 0.8489, 0.1173], ["Mo", 0.826, 0.5143, 0.0554], ["S", 0.4922, 0.1799, 0.9911], ["S", 0.4895, 0.1789, 0.117], ["Mo", 0.992, 0.8475, 0.0557], ["S", 0.661, 0.5156, 0.9915], ["S", 0.6577, 0.513, 0.1176], ["Mo", 0.9924, 0.3472, 0.0557], ["S", 0.6573, 0.0129, 0.9928], ["S", 0.6573, 0.0134, 0.1189], ["Y", 0.214, 0.1816, 0.5622], ["O", 0.6936, 0.3638, 0.5704], ["O", 0.1506, 0.6223, 0.6881], ["O", 0.5682, 0.0765, 0.5271], ["O", 0.3224, 0.8546, 0.5545], ["O", 0.551, 0.4196, 0.8538], ["O", 0.3544, 0.5202, 0.8651], ["Y", 0.4023, 0.2781, 0.3105], ["Ti", 0.1328, 0.9393, 0.3347], ["Ti", 0.6446, 0.6979, 0.5371], ["O", 0.9001, 0.17, 0.7876], ["O", 0.5638, 0.4972, 0.2953], ["Ti", 0.3935, 0.0401, 0.53], ["O", 0.6212, 0.0045, 0.7435], ["O", 0.2104, 0.6088, 0.5801], ["O", 0.9618, 0.5543, 0.3958], ["O", 0.4041, 0.3974, 0.5635], ["O", 0.2501, 0.5049, 0.4928], ["Y", 0.8393, 0.6444, 0.4477], ["Ti", 0.9531, 0.1767, 0.8582], ["O", 0.1744, 0.7897, 0.3237], ["O", 0.1187, 0.3394, 0.6952], ["Ti", 0.3161, 0.6583, 0.8355], ["O", 0.9418, 0.9548, 0.7438], ["Ti", 0.8767, 0.4377, 0.5764], ["Ti", 0.6145, 0.6361, 0.3414], ["O", 0.9179, 0.4844, 0.7734], ["O", 0.9722, 0.0893, 0.568], ["Ti", 0.8213, 0.7699, 0.7616], ["Ti", 0.9758, 0.58, 0.7117], ["Ti", 0.2954, 0.7014, 0.5071], ["O", 0.9671, 0.3444, 0.8788], ["Y", 0.1347, 0.9727, 0.7033], ["O", 0.1559, 0.4904, 0.7948], ["O", 0.2696, 0.1828, 0.7465], ["Ti", 0.5374, 0.2653, 0.4232], ["O", 0.4857, 0.6114, 0.3951], ["Ti", 0.3615, 0.9152, 0.2849], ["O", 0.8022, 0.0123, 0.8867], ["O", 0.8186, 0.6671, 0.8185], ["O", 0.968, 0.7388, 0.7234], ["O", 0.159, 0.7017, 0.4708], ["O", 0.1448, 0.3414, 0.5763], ["O", 0.6136, 0.7972, 0.3232], ["O", 0.6929, 0.8925, 0.5221], ["O", 0.1729, 0.2195, 0.4776], ["Ti", 0.3029, 0.3087, 0.6954], ["Ti", 0.3229, 0.5147, 0.5854], ["Ti", 0.014, 0.8164, 0.5666], ["Ti", 0.0773, 0.3427, 0.4989], ["O", 0.6327, 0.6011, 0.4823], ["O", 0.9617, 0.9877, 0.4391], ["O", 0.8515, 0.5245, 0.6541], ["O", 0.2893, 0.0377, 0.2856], ["O", 0.8673, 0.8061, 0.5206], ["O", 0.1628, 0.6593, 0.8633], ["Ti", 0.6368, 0.0038, 0.4756], ["O", 0.911, 0.8262, 0.6257], ["O", 0.3488, 0.1036, 0.8356], ["O", 0.8368, 0.1296, 0.4785], ["Ti", 0.6132, 0.0943, 0.343], ["O", 0.5457, 0.0562, 0.2715], ["O", 0.4789, 0.8091, 0.8632], ["Ti", 0.787, 0.6556, 0.6509], ["Ti", 0.4779, 0.7759, 0.389], ["Ti", 0.1382, 0.696, 0.3938], ["O", 0.3121, 0.948, 0.7428], ["O", 0.4087, 0.1663, 0.5806], ["O", 0.9837, 0.9314, 0.3087], ["Ti", 0.8826, 0.9972, 0.5081], ["Ti", 0.0077, 0.4962, 0.8384], ["Ti", 0.0016, 0.2273, 0.6373], ["O", 0.6572, 0.5858, 0.5967], ["O", 0.6556, 0.6945, 0.8936], ["O", 0.3503, 0.4442, 0.7526], ["O", 0.6972, 0.6721, 0.7084], ["O", 0.1195, 0.1944, 0.8606], ["Ti", 0.8016, 0.0283, 0.7431], ["O", 0.1006, 0.8598, 0.4101], ["O", 0.1523, 0.8552, 0.6278], ["O", 0.7106, 0.847, 0.7912], ["O", 0.9553, 0.6348, 0.555], ["O", 0.86, 0.0866, 0.6744], ["O", 0.7819, 0.7172, 0.3773], ["O", 0.4664, 0.6725, 0.5518], ["O", 0.6591, 0.9127, 0.4137], ["O", 0.7976, 0.1509, 0.3471], ["Ti", 0.241, 0.5164, 0.7261], ["O", 0.9407, 0.3927, 0.5121], ["O", 0.4173, 0.8481, 0.6583], ["O", 0.7064, 0.405, 0.4452], ["O", 0.3746, 0.119, 0.4651], ["O", 0.2535, 0.3618, 0.3213], ["O", 0.5315, 0.2786, 0.234], ["Y", 0.8349, 0.9566, 0.3603], ["Ti", 0.7077, 0.5612, 0.873], ["O", 0.8498, 0.5025, 0.8852], ["O", 0.4439, 0.9137, 0.3534], ["Y", 0.3275, 0.3086, 0.8251], ["O", 0.5685, 0.238, 0.349], ["O", 0.4461, 0.8278, 0.4635], ["Ti", 0.4353, 0.8913, 0.7298], ["O", 0.4431, 0.3486, 0.399], ["O", 0.2112, 0.1128, 0.3757], ["Ti", 0.253, 0.7631, 0.6238], ["O", 0.1518, 0.9699, 0.5236], ["O", 0.4774, 0.3484, 0.6659], ["O", 0.0574, 0.3421, 0.4259], ["O", 0.2735, 0.6427, 0.3855], ["O", 0.9198, 0.3306, 0.6208], ["O", 0.3473, 0.5271, 0.6563], ["O", 0.3686, 0.7126, 0.7621], ["O", 0.6214, 0.1319, 0.4247], ["Y", 0.8506, 0.3189, 0.421], ["Ti", 0.1559, 0.0459, 0.4435], ["Y", 0.2833, 0.4185, 0.4088], ["O", 0.3237, 0.7793, 0.2347], ["Ti", 0.6612, 0.846, 0.8621], ["O", 0.1675, 0.1591, 0.65], ["Ti", 0.5329, 0.3652, 0.5974], ["H", 0.5555, 0.2045, 0.2405], ["H", 0.2461, 0.425, 0.2965], ["H", 0.615, 0.3694, 0.2386], ["H", 0.2278, 0.7051, 0.2305], ["H", 0.3395, 0.0485, 0.8026], ["H", 0.4429, 0.5653, 0.8849], ["H", 0.827, 0.4276, 0.9109], ["H", 0.3595, 0.0549, 0.8657]]}, "definitions": "The barrier for holes is the channel's valence edge less the insulator's, and that for electrons is the insulator's conduction edge less the channel's. By our own rule, the glass's valence edge passes over one filled level for every 20 anions, which in oxides usually puts it 0.2 to 0.7 eV under the highest, and with nitrogen can put it further. Its conduction edge passes over up to as many empty levels that are spread over fewer than ten atoms.", "run_times": ["r²SCAN and HSE06 on the channel in our DFT code, 2 runs (3 to 12 atoms): 8 to 30 s each on 16 vCPUs (AMD EPYC, Intel Xeon).", "melt, quench and vibrations of the glass with PET-MAD, 6 runs (116 atoms): 1,840 to 1,941 s each on 4 vCPUs (AMD EPYC).", "r²SCAN relaxation of the glass in our DFT code, 6 runs (116 atoms): 172 to 366 s each on 16 vCPUs (AMD EPYC).", "levels of the glass in our DFT code, once with HSE06 and twice with dielectric-dependent PBE0, 6 runs (116 atoms): 298 to 775 s each on 16 vCPUs (AMD EPYC, Intel Xeon).", "melt and quench of the film with PET-MAD, 16 runs (128 atoms): 1,854 to 2,181 s each on 4 vCPUs (AMD EPYC).", "relaxation of the sheet on the film with PET-MAD and D3, 16 runs (164 atoms): 467 to 1,077 s each on 4 vCPUs (AMD EPYC).", "r²SCAN+rVV10 relaxation of the stack in our DFT code, 16 runs (164 atoms): 61 to 167 s each on 16 vCPUs (AMD EPYC, Intel Xeon)."]}